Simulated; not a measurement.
{"formula": "RbThSe2F", "space_group": "P2_1/m", "property": "barrier to an ion's migration", "of": {"ion": "Rb", "charge": 1, "mechanism": "interstitial", "path": "the easiest"}, "method": {"name": "r²SCAN+rVV10 in a supercell, on paths from nudged elastic bands in the learned potential PET-MAD", "program": "The DFT code, with UPET 0.3.1 and ASE 3.30 for the paths", "known_error": "For insulators' own interstitials we have compared only four barriers with measurements, and plain r²SCAN was 0.2 to 0.4 eV too low for F in three fluorites, and 0.06 for Ag in AgBr."}, "notes": ["The barrier is the least energy, above the lowest form of one isolated interstitial, at which the hops that were found join into an endless path. The energy to make the interstitial, its binding to other defects, and zero-point motion are left out.", "The supercell has 60 atoms and repeats every 10.3 Å, with the crystal's lattice held. The interstitial is made by adding Rb⁺, against a uniform background charge, so no polaron goes with it.", "The potential's own figures, the hops' lengths and the size corrections come from structures that the learned potential PET-MAD relaxed and DFT didn't. The potential was trained on r²SCAN, and has no notion of charge.", "Each energy has its own size correction, for the strain between the defect and its periodic copies, which the potential finds in a cell of 240 atoms.", "The search follows a limited number of forms and hops, and can miss a lower path.", "Fixed settings of the search for hops, unless a run says otherwise: BFGS relaxes the defect's forms to 0.015 eV/Å or for 150 steps, whichever comes first. Each hop is first relaxed halfway along, in up to 5 of the roomiest ways past the atoms in between. Only hops that may bear on a barrier, and a few more, get a band, by one of those ways. Another way gets one only if its middle lies below that band's top, so a lower way can be missed. A band starts with 5 to 9 images between its ends, and has springs of 1 eV/Å² and the improved tangent. FIRE moves it to 0.3 eV/Å or for 25 steps, and then, with its top image climbing and looser limits for the others, to 0.04 eV/Å or for 80 steps. A band that passes a resting place is split there. A top image that hasn't settled is then moved on its own, by BFGS. A hop is given up if its ends relax to other places, if over 0.12 eV/Å is left on its top image, or if an atom jumps over 2.2 Å between images. In a larger cell BFGS relaxes each form and saddle to 0.01 eV/Å or for 110 steps, with a saddle kept from moving along its unstable mode, or along its band if none is found. It counts as lost there if its fastest atom's distance to one of its 4 nearest neighbours changes by over 0.3 Å. Any band still running 120 minutes into the search is stopped, and so is any relaxation at 180 minutes.", "Fixed settings of the denser bands in PET-MAD: up to 12 hops that still have no saddle, and may decide the easiest path or the barrier that was asked for, get such bands from two starts, and keep the lower. Those have 7 to 35 images between their ends, whatever number the run has set, and springs of 5 eV/Å². FIRE moves them whole for up to 250 steps, and only then do their top images climb, by BFGS. They are given up 220 minutes into the search, and in this potential the search's other two limits on time are 180 minutes longer than usual.", "Fixed settings of DFT's correction of a hop: it takes up to 10 quasi-Newton steps, which start from the potential's force constants and move no atom over 0.2 Å. They end once the next is predicted to change the energy by under 0.02 eV, or 0.06 after the last that is allowed, and that change is added. A saddle whose first forces reach 0.15 eV/Å (rms) is also tested by a step off it, if any step is left.", "The values leave out spin–orbit coupling.", "The remaining notes are on the crystal's structure and ground state.", "The gap in r²SCAN+rVV10 is typically 20 to 30% too narrow, by our tests."], "caution": "Some of these results are doubtful; see the notes after them.", "values": {"barrier_eV": 0.19, "path_crosses_the_crystal": "along b", "hops_calculated_in_DFT": [{"between": "form A and form A", "length_Å": 2.21, "saddle_above_the_lowest_form_eV": 0.19}], "energy_above_the_lowest_form_eV": {"form A": 0.0, "form B": 0.09}, "neighbours_of_the_moving_ion": {"at_the_limiting_saddle": "2 F at 2.62 Å and 2 Se at 3.10 Å", "nearest_other_atom_there": "Rb at 3.37 Å", "nearest_F_there_had_they_not_moved": "2.61 Å"}, "size_correction_in_the_barrier_eV": -0.05, "by_the_learned_potential_alone": {"barrier_eV": 0.21, "energies_along_the_limiting_hop_without_size_correction_eV": [0.0, 0.06, 0.2, 0.26, 0.18, 0.06, 0.01], "limiting_hop_bows_by_Å": 0.0}}, "structure": {"cell": {"a": 7.89, "b": 4.332, "c": 9.403, "beta": 107.57}, "sites": [["Rb", "2e", 0.2068, 0.25, 0.3034], ["Th", "2e", 0.3086, 0.25, 0.8155], ["Se", "2e", 0.6803, 0.25, 0.3816], ["Se", "2e", 0.6977, 0.25, 0.9685], ["F", "2e", 0.0221, 0.25, 0.7573]], "relaxed_in": "r²SCAN+rVV10", "starting_structure": "a calculated one from the Alexandria database"}, "ground_state": {"method": "r²SCAN+rVV10", "program": "dft", "energy_above_hull_meV_per_atom": 38, "magnetic_order": "none"}, "notes_on_the_results": {"notes": ["As the potential relaxes it, without DFT, the interstitial can rest in several forms. Form A is at (0.02, 0.25, 0.48), with 3 F at 2.62 to 2.72 Å, 3 Se at 3.07 to 3.27 Å and 1 Rb at 3.10 Å. Form B, which is 0.10 eV higher, is at (0.04, 0.25, 0.06), with 3 F at 2.70 Å, 3 Se at 2.96 to 3.15 Å and 1 Rb at 3.11 Å.", "On the potential's interstitial and saddle, r²SCAN+rVV10 found forces of 0.09 eV/Å (rms). Relaxing them in r²SCAN+rVV10 moved atoms by up to 0.08 Å. That took 1 step for the interstitial and 1 step for the saddle.", "Of 7 candidate hops, the potential has a finished band for 6. The search dropped 1 of the 7 beforehand, for lying over about 5 eV halfway or for sliding to another resting place. With no correction for the cell's size, it has the limiting hop's top at 0.26 eV. The lowest hops that this calculation left to the potential are one from form A to form B, in which 2 atoms move, but not in step, by 2.57 and 2.30 Å, with its top at 0.28 eV; one from form B to form B, of 2.40 Å, at 0.37 eV; one from form A to form B, of 4.97 Å, at 0.60 eV.", "By the potential alone, on structures that it relaxed and with its size corrections, joining hops into one network in the bc plane takes 0.16 eV more than its own easiest path.", "No barrier is given for all three directions, since the search in the learned potential found no path in all three directions among the hops of up to 6.3 Å that it screened. It dropped 1 of those, for lying over about 5 eV halfway or for sliding to another resting place. Longer hops, and paths by way of any but the lowest few resting places, weren't tried.", "To the potential this lattice is squeezed, with a mean pressure of 0.8 GPa, which can shift its own values.", "In the supercell the potential has 0.26 eV for the saddle that limits its own easiest path, and on the same structures, with no atom moved, a second potential, PET-OMat, has 0.21 eV."]}, "run_times": {"this_property": ["The learned potential PET-MAD, relaxations and nudged elastic bands for an interstitial's hops, then single points of the smaller cell in PET-OMat (61 atoms, at least 6 paths, minima and saddles relaxed again with 241 atoms): 3.8 min on 16 vCPUs (Intel Xeon).", "The learned potential PET-MAD, finite-difference Hessian to precondition DFT's steps, 3 runs (61 atoms): 43 to 51 s each on 4 vCPUs (AMD EPYC), summing to 2.3 min.", "r²SCAN+rVV10 single point, 6 runs (61 atoms, 1 k-point, charged cell): 50 to 81 s each on 4 vCPUs (Intel Xeon), summing to 6.5 min.", "Together these used 95 vCPU-minutes."]}}